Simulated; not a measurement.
{"formula": "PrAsTe", "space_group": "Pnma", "property": "infrared spectrum", "method": {"name": "r²SCAN+rVV10, from the harmonic vibrations at Γ and the Born charges, with the response to a field in r²SCAN", "program": "our DFT code", "known_error": "In our tests of r²SCAN on 200 measured infrared and Raman lines of 41 crystals, half of the frequencies were within 1.6% and nine in ten within 7%, soft ones worst, but no intensity was compared with a measurement; none of those tests used our PAW files with 4f in the core."}, "notes": ["By symmetry, the optical modes are 6Ag + 3B1g + 6B2g + 3B3g, seen in Raman spectra alone; 5B1u + 2B2u + 5B3u, seen in infrared spectra alone; and 3Au, seen in neither.", "Only a few kinds of bond are examined in naming a mode's motion, so it may also stretch others.", "The lines are at their harmonic, transverse frequencies. Stability away from Γ wasn't calculated. Intensities are areas, averaged over directions and for a mole of the formula as it's written. A relative one has the largest as 100, and is null where symmetry forbids the line. Brackets give the direction of the field that is absorbed. Only the main shares of the kinetic energy are given.", "The values leave out spin–orbit coupling.", "The remaining notes are on the crystal's structure and ground state.", "Pr is calculated as trivalent, with its 4f electrons held in the core, so their moment and levels are left out. Its PAW file is pslibrary's, regenerated with an added f projector that was set by agreement with VASP.", "Without spin–orbit coupling, a narrow gap in r²SCAN+rVV10 of a compound of Sb, Te, Hg or Tl can be too wide as well as too narrow.", "The ground state's values with spin–orbit coupling are our DFT code's without it, plus the changes that VASP finds in r²SCAN, since our DFT code can't add it with our PAW files that hold 4f electrons in the core."], "caution": "The crystal's structure or ground state is in some doubt; see the notes after the results.", "values": {"infrared_active_lines": 12, "strongest_line_cm-1": null}, "structure": {"cell": {"a": 7.792, "b": 4.141, "c": 10.254}, "sites": [["Pr", "4c", 0.2258, 0.25, 0.1579], ["As", "4c", 0.0908, 0.25, 0.4617], ["Te", "4c", 0.0904, 0.25, 0.8516]], "relaxed_in": "r²SCAN+rVV10", "starting_structure": "a measured one from the Crystallography Open Database"}, "ground_state": {"method": "r²SCAN+rVV10", "program": "our DFT code", "energy_above_hull_meV_per_atom": 0, "magnetic_order_without_4f_moments": "none"}, "notes_on_the_results": {"notes": ["In r²SCAN+rVV10 the least direct gap is only 0.27 eV, under our limit of 0.3 eV, below which the response to a field may not be converged. The response to a field didn't converge with the k-points. Our DFT code puts the error of ε∞ at 3.9. So the spectrum's numbers are only as calculated, and none but the number of lines counts as a value.", "The Born charges, as means over directions and each element's atoms, are 3.69 for Pr, −0.71 for As and −2.97 for Te. A line's dipole needn't follow from the mean Born charges, since their principal values run from −2.11 to 0.09 for As and from −3.62 to −2.09 for Te.", "The remaining notes are on the crystal's structure and ground state.", "Learned potentials relaxed some other structures of this formula and put them higher, and DFT didn't calculate them, so one may still be lower.", "The ground state's band edges weren't searched for again with spin–orbit coupling, so its gap with that may be too wide."]}, "run_times": {"this_property": ["Our DFT code, r²SCAN+rVV10 finite-difference Γ-point phonons with their ground state (12 atoms, 120 k-points): 8.2 min on 16 vCPUs (Intel Xeon).", "Our DFT code, r²SCAN DFPT permittivity and Born charges with their ground state (12 atoms, 120 k-points, 1,280-point k-mesh for the field's response in a reduced basis): 5.5 min on 16 vCPUs (AMD EPYC).", "Our DFT code, r²SCAN DFPT permittivity and Born charges with their ground state (12 atoms, 490 k-points, 2,520-point k-mesh for the field's response in a reduced basis): 11 min on 32 vCPUs (AMD EPYC).", "Together these used 9.6 vCPU-hours."]}}